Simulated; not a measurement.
{"formula": "K4Ru(NO2)6", "space_group": "R-3", "property": "Mössbauer parameters", "of": {"nucleus": "99Ru"}, "method": {"name": "r²SCAN", "program": "dft", "known_error": "In our tests its isomer shifts missed 11 measured ones by 0.06 mm/s on average, of a range of 1.9."}, "notes": ["The parameters are for atoms at rest. Velocities are for the γ ray of 89.4 keV. The coupling is eQVzz, for the excited level's tabulated quadrupole moment Q of +231 mb (Stone, IAEA, INDC(NDS)-0833, 2021).", "The isomer shift is against Ru metal, from the density at the nucleus by a straight line that is fitted to the measured shifts of 11 sites. Four of those are complex ions, which we calculated in salts of our own choice. We haven't compared this nucleus's calculated couplings with measured ones.", "The remaining notes are on the crystal's structure and ground state.", "The gap in r²SCAN is typically 20 to 30% too narrow, by our tests."], "values": {"sites": {"Ru": {"isomer_shift_mm_per_s": -0.36, "quadrupole_coupling_mm_per_s": 0.04, "Vzz_1e21_V_per_m2": 0.47, "asymmetry": 0, "Vzz_axis": "along c"}}}, "structure": {"cell": {"a": 7.41, "c": 22.289}, "sites": [["K", "6c", 0, 0, 0.1908], ["K", "6c", 0, 0, 0.38], ["Ru", "3a", 0, 0, 0], ["N", "18f", 0.0764, 0.5436, 0.6123], ["O", "18f", 0.0272, 0.7623, 0.7139], ["O", "18f", 0.0218, 0.7501, 0.9028]], "relaxed_in": "r²SCAN", "starting_structure": "a measured one from the Crystallography Open Database"}, "ground_state": {"method": "r²SCAN", "program": "dft", "energy_above_hull_meV_per_atom": 97, "magnetic_order": "none"}, "notes_on_the_results": {"notes": ["By Löwdin's projections, Ru's d orbitals hold 6.90 electrons, and dxy + dx²−y² − (dxz + dyz)/2 − dz² is +0.06, with z along the axis of Vzz. These counts move charge from anions to cations, so they compare only between sites with like neighbours, and to about 0.03 electron. A positive imbalance makes Vzz more positive, but uneven p orbitals, which aren't counted, often outweigh it."]}, "run_times": {"this_property": ["r²SCAN single point with electric field gradients (23 atoms, 100 k-points): 8 s on 16 vCPUs (AMD EPYC).", "r²SCAN single point (23 atoms, 100 k-points): 8 s on 16 vCPUs (AMD EPYC).", "Together these used 4.3 vCPU-minutes."]}}